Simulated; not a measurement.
{"formula": "CuNiAsS2", "space_group": "Cmc2_1", "property": "electric field gradients and quadrupole couplings", "method": {"name": "r²SCAN", "program": "our DFT code", "known_error": "In our tests on 74 crystals, 83 quadrupole couplings of various elements lay typically 10% from the measured ones, and within 25% four times in five, though small ones can be far off."}, "notes": ["The gradients are for atoms at rest. Vzz is the tensor's principal value of largest size. A coupling is the size of eQVzz/h, for the isotope's tabulated quadrupole moment Q (Stone, IAEA, INDC(NDS)-0833, 2021). A site's number counts its element's sites in the structure's order.", "The gradient at Ni is less sure than the known error says. In our repeats of gradients over 0.3 × 10²¹ V/m² that passed our other checks, our DFT code's and VASP's sizes differed by over a quarter at 17 of 48 sites of Ni and 12 of 44 of Ir, against 4% of all others."], "caution": "Some of these results are doubtful; see the notes after them.", "structure": {"cell": {"a": 3.584, "b": 15.611, "c": 5.718}, "sites": [["Cu", "4a", 0, 0.048, 0], ["Ni", "4a", 0, 0.3249, 0.0105], ["As", "4a", 0, 0.2652, 0.3943], ["S", "4a", 0, 0.0872, 0.6219], ["S", "4a", 0, 0.3793, 0.6434]], "relaxed_in": "r²SCAN", "starting_structure": "a guess, made by putting other elements into another crystal's structure, and relaxing or resizing it with learned potentials"}, "values": {"sites": {"Cu": {"Vzz_1e21_V_per_m2": -2.5, "asymmetry": 0.9, "Vzz_axis": "towards a neighbouring S", "isotope": "63Cu", "quadrupole_coupling_size_MHz": 13.3, "highest_NQR_line_MHz": 7.51}, "Ni": {"Vzz_1e21_V_per_m2": -0.98, "asymmetry": 0.68, "isotope": "61Ni", "quadrupole_coupling_size_MHz": 3.84, "highest_NQR_line_MHz": 2.06}, "As": {"Vzz_1e21_V_per_m2": 16.1, "asymmetry": 0.01, "isotope": "75As", "quadrupole_coupling_size_MHz": 121, "highest_NQR_line_MHz": 60.7}, "S1": {"Vzz_1e21_V_per_m2": -8.23, "asymmetry": 0.28, "isotope": "33S", "quadrupole_coupling_size_MHz": 13.8, "highest_NQR_line_MHz": 7.0}, "S2": {"Vzz_1e21_V_per_m2": -10.1, "asymmetry": 0.97, "isotope": "33S", "quadrupole_coupling_size_MHz": 16.9, "highest_NQR_line_MHz": 9.69}}}, "ground_state": {"method": "r²SCAN", "program": "our DFT code", "energy_above_hull_meV_per_atom": 7, "magnetic_order": "none"}, "notes_on_the_results": {"notes": ["By Löwdin's projections, Cu's d orbitals hold 9.68 electrons, and dxy + dx²−y² − (dxz + dyz)/2 − dz² is +0.01, with z along the axis of Vzz. These counts move charge from anions to cations, so they compare only between sites with like neighbours, and to about 0.03 electron. A positive imbalance makes Vzz more positive, but uneven p orbitals, which aren't counted, often outweigh it.", "At Ni, As, S1 and S2, a coarser mesh of k-points may change the gradient by up to a quarter, or by 0.04 × 10²¹ V/m² where it is small.", "Where the asymmetry is near 1, Vzz's sign and axis say little."]}, "run_times": {"this_property": ["Our DFT code, r²SCAN single point with electric field gradients, 2 runs (10 atoms): 19 s (1,120 k-points) and 46 s (2,520 k-points) on 16 vCPUs (AMD EPYC).", "Our DFT code, r²SCAN single point (10 atoms, 756 k-points): 26 s on 16 vCPUs (AMD EPYC).", "Together these used 24 vCPU-minutes."]}}